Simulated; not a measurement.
{"subject": "A step of wet etching: the Si–Sn bond of SiH₃–SnH₃, attacked in water by HF₂⁻, with 3 further water molecules", "context": "The cluster is a free molecule that stands for one site of SiGeSn, with no lattice to hold it. The etchant is met in buffered and dilute HF. Clusters and etchants are crossed systematically, so this needn't be a workable etch, and one step's rate isn't a film's etch rate.", "cluster_smiles": "[SiH3:1][SnH3:2]", "etchant_smiles": "[F-:3].F", "numbered_atoms": "1 is the centre, 2 leaves it, and 3 or an atom like it attacks. Protons on N, O, S and halogens are free to move, so the names are of the starting forms.", "total_charge": -1, "method": {"search": "A learned potential (OrbMol-v2), with a correction for the solvent that we fitted to DFT, searched at random for the complexes, intermediates and saddles, with protons passing directly or by way of the other molecules. It kept only paths on which the named etchant breaks the named bond, though a water may bind the centre too, and which leave the cluster's other bonds whole. So an attack by another of the molecules, on another bond or on a capping group may be faster. Most of that search ran on a quicker network that we taught to copy the potential, which then refined the lowest. All structures are closed shells, so no path by way of radicals, or of the solid's own electrons and holes, was searched.", "structures_and_vibrations": "B3LYP-D4 in PySCF, in a C-PCM continuum of water with SMD's radii (but at least 2 Å for metals), then converged the lowest candidates, followed each saddle downhill to both its ends by relaxations in short steps, and gave the vibrations, by differences of its forces. Its basis is def2-SVP on H to F, and def2-TZVP on heavier atoms without the main groups' f functions, with diffuse functions on N, chalcogens and halogens. Every structure, vibration and energy here is from DFT or beyond. ", "energies": "Final energies are single points by PySCF, in the def2-TZVPD basis with density fitting, in SMD's continuum of water at 25 °C, with SMD18's radii for Br and I and at least 2 Å for each metal. Elements past Kr have def2's scalar-relativistic core potentials, and there is no other relativity, no spin–orbit coupling and no counterpoise correction. The second continuum is C-PCM, with 1.2 times the van der Waals radii (1.32 Å for H, and at least 2.4 Å for metals) and no surface tensions. The values in a vacuum are on the same structures. There most ions with two or more negative charges don't bind their last electrons, which only the basis holds in. CCSD(T) is a composite estimate of its basis limit in a vacuum, with ωB97M-V's solvation energy added: Hartree–Fock in quadruple zeta, MP2's correlation extrapolated from triple and quadruple zeta (both by PySCF), and Psi4's DLPNO-CCSD(T) less its local MP2 in triple zeta, with its normal cut-offs, but for a tight one on pairs and looser ones on triples. The bases are jun-cc-pV(n+d)Z for H, B to F and Al to Cl, cc-pwCVnZ for the d block, and aug-cc-pwCVnZ less its highest diffuse shell for the heavier p block, with core potentials from Cu on. The d block's outer cores and the heavier p block's d shells are correlated, and other cores are frozen. On 14 small reactions of ours, the local approximation was 0.014 eV (0.6% of their mean size) from canonical CCSD(T) on average, and at most 0.04 eV (3%), and bound every complex a little too weakly.", "charges_and_bond_orders": "Charges, Wiberg's bond orders (both in intrinsic atomic orbitals) and frontier levels are ωB97M-V's in SMD. Atoms are numbered by their lines in that point's own structure, and angles are in degrees.", "free_energies": "A free energy adds to each method's energy the zero-point and thermal terms of a rigid rotor and harmonic oscillator, with Grimme's free-rotor entropy for soft modes, at 1 mol/L. Each state is the lowest arrangement that was found for it, with no symmetry number or entropy of conformers, so values are for one bond. Changes of conformer and of hydrogen bonds, the moves of protons away from an intermediate's centre or within the reactants' and products' complexes, and a metal's uptake of water are all taken to be fast.", "barriers_and_rates": "The barrier is the largest rise in free energy along the path, from the separate reactants, their complex, or any intermediate that is reached before that rise's top. B3LYP-D4, with estimated thermal terms, judges which minima off the path are so reached. But where such a minimum seemed deep enough to raise the barrier, and its way in lay within about 30 kJ/mol of that top, ωB97M-V at 25 °C settles it for all methods. Every method's barrier is along the path that is lowest by ωB97M-V, which needn't be its own lowest. Rates are Eyring's, with no tunnelling or recrossing. The continuum is that of pure water at 25 °C at every temperature, which is a rough stand-in for a hot or concentrated bath, and its own entropy is counted in the energy. Bringing molecules together costs a gas's entropy here, so a barrier from the separate reactants probably grows too fast with temperature, by roughly 15 kJ/mol in 100 K, and these rates give no reliable activation energy."}, "known_errors": "These calculations missed their check against measurements, in every method. On 31 measured rates of molecules in water, ωB97M-V's barriers are 13 kJ/mol (17%) off on average, which is over a hundredfold in rate. It orders 49 of 53 clearly different pairs of molecules' rates rightly, but its differences are about as far off as the measured ones are large. Against 19 etch rates of Si, Ge and their compounds, each taken as one site's barrier, it's 27 kJ/mol (30%) off, and orders only 16 of 21 clear pairs rightly, so it doesn't predict selectivities. Its 22 activation energies are 30 kJ/mol (51%) too low on average. No molecule tested an oxidation, fluoride's attack on Si, or any bond of Si or Ge but Si–O, and nothing tested HfO₂, ZrO₂, a low-k film or any III–V compound but AlN. In our own tests, three new searches in place of the one, with an earlier and less thorough way of following them up, moved 102 barriers by 4 kJ/mol (6%) on average, 13 of them by over 10, and by at most 26. Converging and vibrating the structures again in a triple-zeta basis on every atom moved 21 smaller cases' barriers by 1.2 kJ/mol (1.4%) on average, and by at most 4. The forces leave out the grid's response. Adding it, on a finer grid, moved 34 structures' free energies by 0.3 kJ/mol on average (0.4% of a typical barrier), and by at most 3.", "separate_reactants": {"about": "The zero of every level is the cluster alone at 1 mol/L, and the etchant together with its waters at 1 mol/L, each in the continuum. The etchant's waters are arranged as in a further search, for forms with fewer hydrogen bonds, whose softer vibrations lower the free energy. ", "cluster": {"centre": "Si1", "centre's_charge": 0.31, "centre's_neighbours": [{"atoms": "Si1–Sn2", "group": "SnH₃, which leaves", "length_ang": 2.578, "bond_order": 0.99, "charge": 0.55}, {"atoms": "Si1–H3", "group": "H", "length_ang": 1.486, "bond_order": 0.97, "charge": -0.13, "angle_from_the_leaving_atom": 110}, {"atoms": "Si1–H4", "group": "H", "length_ang": 1.486, "bond_order": 0.97, "charge": -0.13, "angle_from_the_leaving_atom": 110}, {"atoms": "Si1–H5", "group": "H", "length_ang": 1.486, "bond_order": 0.97, "charge": -0.13, "angle_from_the_leaving_atom": 110}], "highest_filled_eV": -9.664, "lowest_empty_eV": 0.976}, "etchant_with_its_waters": {"molecules": "HF₂⁻ + 3 H₂O", "highest_filled_eV": -11.33, "imaginary_modes_counted_as_real_per_cm": ["52i"]}}, "mechanism": "associative: the centre takes a new group, and the bond breaks afterwards", "lowest_path_found": [{"point": "the reactants' complex", "molecules": "SiSnH₆ + HF₂⁻ + 3 H₂O", "free_energy_at_25_C_kJ_per_mol": {"ωB97M-V": 39.4, "PBE0-D3(BJ)": 35.1, "r²SCAN-D4": 35.4, "LC-ωPBE-D3(BJ)": 39.8, "CCSD(T)": 43.8, "ωB97M-V in C-PCM": 42.8}, "energy_without_thermal_terms_by_ωB97M-V_kJ_per_mol": -19.6, "centre": "Si1", "centre's_charge": 0.31, "centre's_neighbours": [{"atoms": "Si1–Sn2", "group": "SnH₃, which leaves", "length_ang": 2.581, "bond_order": 0.98, "charge": 0.54}, {"atoms": "Si1–H8", "group": "H", "length_ang": 1.487, "bond_order": 0.96, "charge": -0.13, "angle_from_the_leaving_atom": 110}, {"atoms": "Si1–H9", "group": "H", "length_ang": 1.485, "bond_order": 0.97, "charge": -0.13, "angle_from_the_leaving_atom": 111}, {"atoms": "Si1–H10", "group": "H", "length_ang": 1.485, "bond_order": 0.97, "charge": -0.13, "angle_from_the_leaving_atom": 111}], "imaginary_modes_counted_as_real_per_cm": ["50i", "19i"]}, {"point": "saddle 1", "what": "Between the two ends of its descents, Si1–F4 forms.", "unstable_mode_per_cm": "135i", "that_mode_mostly_changes": ["Si1–F4"], "free_energy_at_25_C_kJ_per_mol": {"ωB97M-V": 69.6, "PBE0-D3(BJ)": 67.1, "r²SCAN-D4": 61.7, "LC-ωPBE-D3(BJ)": 76.0, "CCSD(T)": 77.7, "ωB97M-V in C-PCM": 57.5}, "energy_without_thermal_terms_by_ωB97M-V_kJ_per_mol": 6.2, "centre": "Si1", "centre's_charge": 0.48, "centre's_neighbours": [{"atoms": "Si1–Sn2", "group": "SnH₃, which leaves", "length_ang": 2.637, "bond_order": 0.91, "charge": 0.39}, {"atoms": "Si1–F4", "group": "F", "length_ang": 2.256, "bond_order": 0.14, "charge": -0.68, "hydrogen_bonds_accepted": 2, "angle_from_the_leaving_atom": 179}, {"atoms": "Si1–H8", "group": "H", "length_ang": 1.478, "bond_order": 0.94, "charge": -0.15, "angle_from_the_leaving_atom": 100}, {"atoms": "Si1–H9", "group": "H", "length_ang": 1.478, "bond_order": 0.94, "charge": -0.15, "angle_from_the_leaving_atom": 99}, {"atoms": "Si1–H10", "group": "H", "length_ang": 1.478, "bond_order": 0.94, "charge": -0.15, "angle_from_the_leaving_atom": 99}]}, {"point": "intermediate 1", "what": "an adduct", "molecules": "SiSnH₆F⁻ + HF + 3 H₂O", "free_energy_at_25_C_kJ_per_mol": {"ωB97M-V": 48.7, "PBE0-D3(BJ)": 49.9, "r²SCAN-D4": 42.2, "LC-ωPBE-D3(BJ)": 71.1, "CCSD(T)": 55.4, "ωB97M-V in C-PCM": 38.3}, "energy_without_thermal_terms_by_ωB97M-V_kJ_per_mol": -12.6, "centre": "Si1", "centre's_charge": 0.88, "centre's_neighbours": [{"atoms": "Si1–Sn2", "group": "SnH₃, which leaves", "length_ang": 3.139, "bond_order": 0.44, "charge": -0.03}, {"atoms": "Si1–F3", "group": "F", "length_ang": 1.706, "bond_order": 0.46, "charge": -0.62, "hydrogen_bonds_accepted": 1, "angle_from_the_leaving_atom": 178}, {"atoms": "Si1–H8", "group": "H", "length_ang": 1.473, "bond_order": 0.92, "charge": -0.17, "angle_from_the_leaving_atom": 80}, {"atoms": "Si1–H9", "group": "H", "length_ang": 1.473, "bond_order": 0.91, "charge": -0.17, "angle_from_the_leaving_atom": 80}, {"atoms": "Si1–H10", "group": "H", "length_ang": 1.473, "bond_order": 0.92, "charge": -0.16, "angle_from_the_leaving_atom": 82}]}, {"point": "held point 1", "what": "No lower saddle was found for this part, in which Si1–Sn2 breaks. In its place this is the structure relaxed with Si1–Sn2 held apart, from which DFT falls to the bonded side when it's let go.", "force_left_on_that_bond_eV_per_ang": 0.14, "free_energy_at_25_C_kJ_per_mol": {"ωB97M-V": 54.8, "PBE0-D3(BJ)": 63.1, "r²SCAN-D4": 51.4, "LC-ωPBE-D3(BJ)": 82.6, "CCSD(T)": 59.9, "ωB97M-V in C-PCM": 46.3}, "energy_without_thermal_terms_by_ωB97M-V_kJ_per_mol": -2.9, "centre": "Si1", "centre's_charge": 1.05, "centre's_neighbours": [{"atoms": "Si1–Sn2", "group": "SnH₃, which leaves", "length_ang": 4.095, "bond_order": 0.08, "charge": -0.25}, {"atoms": "Si1–F3", "group": "F", "length_ang": 1.647, "bond_order": 0.58, "charge": -0.59, "hydrogen_bonds_accepted": 1, "angle_from_the_leaving_atom": 169}, {"atoms": "Si1–H8", "group": "H", "length_ang": 1.473, "bond_order": 0.92, "charge": -0.17, "angle_from_the_leaving_atom": 67}, {"atoms": "Si1–H9", "group": "H", "length_ang": 1.474, "bond_order": 0.92, "charge": -0.17, "angle_from_the_leaving_atom": 70}, {"atoms": "Si1–H10", "group": "H", "length_ang": 1.476, "bond_order": 0.93, "charge": -0.16, "angle_from_the_leaving_atom": 85}]}, {"point": "intermediate 2", "what": "an intermediate with the bond broken and a new group on the centre", "molecules": "SiH₃F + SnH₃⁻ + HF + 3 H₂O", "free_energy_at_25_C_kJ_per_mol": {"ωB97M-V": 47.9, "PBE0-D3(BJ)": 43.9, "r²SCAN-D4": 32.0, "LC-ωPBE-D3(BJ)": 74.7, "CCSD(T)": 54.3, "ωB97M-V in C-PCM": 42.4}, "energy_without_thermal_terms_by_ωB97M-V_kJ_per_mol": -21.0, "centre": "Si1", "centre's_charge": 0.92, "centre's_neighbours": [{"atoms": "Si1–Sn2", "group": "SnH₃, which leaves", "length_ang": 3.604, "bond_order": 0.12, "charge": 0.06}, {"atoms": "Si1–F3", "group": "F", "length_ang": 1.728, "bond_order": 0.44, "charge": -0.63, "hydrogen_bonds_accepted": 1, "angle_from_the_leaving_atom": 169}, {"atoms": "Si1–H8", "group": "H", "length_ang": 1.477, "bond_order": 0.92, "charge": -0.18, "angle_from_the_leaving_atom": 76}, {"atoms": "Si1–H9", "group": "H", "length_ang": 1.477, "bond_order": 0.91, "charge": -0.18, "angle_from_the_leaving_atom": 81}, {"atoms": "Si1–H10", "group": "H", "length_ang": 1.48, "bond_order": 0.92, "charge": -0.17, "angle_from_the_leaving_atom": 94}]}, {"point": "saddle 2", "what": "Between the two ends of its descents, Si1–F3 forms and H16 moves from F3 to O6.", "unstable_mode_per_cm": "144i", "that_mode_mostly_changes": ["Si1–F3", "O6–H16", "F3–H16"], "free_energy_at_25_C_kJ_per_mol": {"ωB97M-V": 47.8, "PBE0-D3(BJ)": 51.1, "r²SCAN-D4": 37.4, "LC-ωPBE-D3(BJ)": 74.7, "CCSD(T)": 59.4, "ωB97M-V in C-PCM": 39.8}, "energy_without_thermal_terms_by_ωB97M-V_kJ_per_mol": -15.7, "note": "By ωB97M-V, with the thermal terms, it lies under a neighbouring minimum, and so is no barrier from that side.", "centre": "Si1", "centre's_charge": 1.08, "centre's_neighbours": [{"atoms": "Si1–Sn2", "group": "SnH₃, which leaves", "length_ang": 4.419, "bond_order": 0, "charge": -0.15}, {"atoms": "Si1–F3", "group": "F", "length_ang": 2.302, "bond_order": 0.17, "charge": -0.6, "hydrogen_bonds_accepted": 1, "angle_from_the_leaving_atom": 90}, {"atoms": "Si1–F4", "group": "F", "length_ang": 1.67, "bond_order": 0.54, "charge": -0.64, "hydrogen_bonds_accepted": 0, "angle_from_the_leaving_atom": 90}, {"atoms": "Si1–H8", "group": "H", "length_ang": 1.475, "bond_order": 0.92, "charge": -0.18, "angle_from_the_leaving_atom": 157}, {"atoms": "Si1–H9", "group": "H", "length_ang": 1.473, "bond_order": 0.91, "charge": -0.18, "angle_from_the_leaving_atom": 41}, {"atoms": "Si1–H10", "group": "H", "length_ang": 1.473, "bond_order": 0.92, "charge": -0.19, "angle_from_the_leaving_atom": 81}], "other_changing_bonds": [{"atoms": "F3–H16", "length_ang": 1.135, "bond_order": 0.41}, {"atoms": "O6–H16", "length_ang": 1.213, "bond_order": 0.41}]}, {"point": "intermediate 3", "what": "an intermediate with the bond broken and a new group on the centre", "molecules": "SiH₃F₂⁻ + SnH₃⁻ + H₃O⁺ + 2 H₂O", "free_energy_at_25_C_kJ_per_mol": {"ωB97M-V": 40.0, "PBE0-D3(BJ)": 44.3, "r²SCAN-D4": 33.0, "LC-ωPBE-D3(BJ)": 64.5, "CCSD(T)": 53.8, "ωB97M-V in C-PCM": 35.6}, "energy_without_thermal_terms_by_ωB97M-V_kJ_per_mol": -29.7, "centre": "Si1", "centre's_charge": 1.1, "centre's_neighbours": [{"atoms": "Si1–Sn2", "group": "SnH₃, which leaves", "length_ang": 4.517, "bond_order": 0, "charge": -0.19}, {"atoms": "Si1–F3", "group": "F", "length_ang": 1.736, "bond_order": 0.46, "charge": -0.69, "hydrogen_bonds_accepted": 0, "angle_from_the_leaving_atom": 82}, {"atoms": "Si1–F4", "group": "F", "length_ang": 1.893, "bond_order": 0.34, "charge": -0.64, "hydrogen_bonds_accepted": 1, "angle_from_the_leaving_atom": 99}, {"atoms": "Si1–H8", "group": "H", "length_ang": 1.484, "bond_order": 0.9, "charge": -0.21, "angle_from_the_leaving_atom": 156}, {"atoms": "Si1–H9", "group": "H", "length_ang": 1.483, "bond_order": 0.89, "charge": -0.21, "angle_from_the_leaving_atom": 38}, {"atoms": "Si1–H10", "group": "H", "length_ang": 1.484, "bond_order": 0.9, "charge": -0.22, "angle_from_the_leaving_atom": 84}]}, {"point": "saddle 3", "what": "Between the two ends of its descents, H18 moves from O6 to Sn2.", "unstable_mode_per_cm": "1306i", "that_mode_mostly_changes": ["O6–H18", "Sn2–H18"], "free_energy_at_25_C_kJ_per_mol": {"ωB97M-V": 52.3, "PBE0-D3(BJ)": 58.4, "r²SCAN-D4": 40.4, "LC-ωPBE-D3(BJ)": 71.1, "CCSD(T)": 65.5, "ωB97M-V in C-PCM": 41.7}, "energy_without_thermal_terms_by_ωB97M-V_kJ_per_mol": -8.9, "centre": "Si1", "centre's_charge": 1.09, "centre's_neighbours": [{"atoms": "Si1–Sn2", "group": "SnH₄, which leaves", "length_ang": 4.397, "bond_order": 0, "charge": 0.11}, {"atoms": "Si1–F3", "group": "F", "length_ang": 1.735, "bond_order": 0.46, "charge": -0.69, "hydrogen_bonds_accepted": 0, "angle_from_the_leaving_atom": 100}, {"atoms": "Si1–F4", "group": "F", "length_ang": 1.893, "bond_order": 0.34, "charge": -0.63, "hydrogen_bonds_accepted": 2, "angle_from_the_leaving_atom": 81}, {"atoms": "Si1–H8", "group": "H", "length_ang": 1.484, "bond_order": 0.9, "charge": -0.21, "angle_from_the_leaving_atom": 164}, {"atoms": "Si1–H9", "group": "H", "length_ang": 1.483, "bond_order": 0.89, "charge": -0.21, "angle_from_the_leaving_atom": 51}, {"atoms": "Si1–H10", "group": "H", "length_ang": 1.483, "bond_order": 0.9, "charge": -0.21, "angle_from_the_leaving_atom": 69}], "other_changing_bonds": [{"atoms": "Sn2–H18", "length_ang": 1.981, "bond_order": 0.59}, {"atoms": "O6–H18", "length_ang": 1.272, "bond_order": 0.35}]}, {"point": "the products' complex", "molecules": "SiH₃F₂⁻ + SnH₄ + 3 H₂O", "free_energy_at_25_C_kJ_per_mol": {"ωB97M-V": -48.1, "PBE0-D3(BJ)": -24.2, "r²SCAN-D4": -38.1, "LC-ωPBE-D3(BJ)": -34.8, "CCSD(T)": -37.7, "ωB97M-V in C-PCM": -44.2}, "energy_without_thermal_terms_by_ωB97M-V_kJ_per_mol": -109.5, "centre": "Si1", "centre's_charge": 1.1, "centre's_neighbours": [{"atoms": "Si1–Sn2", "group": "SnH₄, which leaves", "length_ang": 4.315, "bond_order": 0, "charge": 0.63}, {"atoms": "Si1–F3", "group": "F", "length_ang": 1.746, "bond_order": 0.45, "charge": -0.69, "hydrogen_bonds_accepted": 0}, {"atoms": "Si1–F4", "group": "F", "length_ang": 1.856, "bond_order": 0.36, "charge": -0.64, "hydrogen_bonds_accepted": 2}, {"atoms": "Si1–H8", "group": "H", "length_ang": 1.485, "bond_order": 0.9, "charge": -0.22}, {"atoms": "Si1–H9", "group": "H", "length_ang": 1.485, "bond_order": 0.89, "charge": -0.22}, {"atoms": "Si1–H10", "group": "H", "length_ang": 1.486, "bond_order": 0.9, "charge": -0.21}], "imaginary_modes_counted_as_real_per_cm": ["4i"]}], "barrier": {"at_25_C_kJ_per_mol": {"ωB97M-V": 69.6, "PBE0-D3(BJ)": 67.1, "r²SCAN-D4": 61.7, "LC-ωPBE-D3(BJ)": 82.6, "CCSD(T)": 77.7, "ωB97M-V in C-PCM": 57.5}, "range_over_the_methods_kJ_per_mol": 25.1, "that_range_as_percent_of_ωB97M-V's_barrier": 36, "by_ωB97M-V_it_runs": "from the separate reactants to saddle 1", "its_parts_by_ωB97M-V_kJ_per_mol": {"energy_in_a_vacuum": -43.0, "the_continuum": 49.2, "zero_point_energy": 10.4, "thermal_enthalpy": -4.4, "minus_T_times_entropy": 57.4}, "the_same_rise_by_the_structures'_B3LYP-D4_kJ_per_mol": 72.6}, "rates": [{"celsius": 25, "barrier_by_ωB97M-V_kJ_per_mol": 69.6, "log10_of_the_rate_per_second_with_1_mol_per_L_of_etchant": {"ωB97M-V": 0.6, "PBE0-D3(BJ)": 1.0, "r²SCAN-D4": 2.0, "LC-ωPBE-D3(BJ)": -1.7, "CCSD(T)": -0.8, "ωB97M-V in C-PCM": 2.7}, "log10_of_the_dilute_rate_constant_from_the_separate_reactants_by_ωB97M-V_L_per_mol_s": 0.6}, {"celsius": 80, "barrier_by_ωB97M-V_kJ_per_mol": 79.9, "log10_of_the_rate_per_second_with_1_mol_per_L_of_etchant": {"ωB97M-V": 1.0, "PBE0-D3(BJ)": 1.4, "r²SCAN-D4": 2.2, "LC-ωPBE-D3(BJ)": -0.8, "CCSD(T)": -0.2, "ωB97M-V in C-PCM": 2.8}}], "net_reaction": {"about": "That bond's reaction with the neutral reagent, between separate molecules in the continuum with no explicit water, each at 1 mol/L but for water, which is pure. Against eight measured equilibria, ωB97M-V's net reactions are 28 kJ/mol (109%) too favourable for the four in which HF replaces a borate's OH, and 6 (47%) off on average for the rest. Against the NBS tables (Wagman et al., J. Phys. Chem. Ref. Data 11, Suppl. 2, 1982), ωB97M-V in SMD hydrates a lone HF 14 kJ/mol (43%) too weakly, and a water 4 kJ/mol (16%) too strongly, which by itself makes the side with HF too high.", "smiles": "F + [SiH3][SnH3] >> F[SiH3] + [SnH4]", "free_energy_at_25_C_kJ_per_mol": {"ωB97M-V": -91.5, "PBE0-D3(BJ)": -72.4, "r²SCAN-D4": -87.2, "LC-ωPBE-D3(BJ)": -82.4, "CCSD(T)": -86.5, "ωB97M-V in C-PCM": -92.6}, "energy_without_thermal_terms_by_ωB97M-V_kJ_per_mol": -84.6}, "other_saddles_or_held_points": {"about": "These are the structures' own B3LYP-D4 energies, with no thermal terms, above the reactants' complex. None is on the paths above.", "list": [{"between": ["intermediate 2", "an intermediate with the bond broken and a new group on the centre"], "is_a_saddle": true, "energy_kJ_per_mol": 20.8, "changing_bonds_ang": ["Si–O 2.46", "Sn–H 1.82", "O–H 0.97", "O–H 0.97"]}, {"between": ["the products' complex", "an intermediate with the bond broken and a new group on the centre"], "is_a_saddle": true, "energy_kJ_per_mol": 30.4, "changing_bonds_ang": ["Sn–H 1.99", "F–H 1.18"]}, {"between": ["the products' complex", "intermediate 2"], "is_a_saddle": true, "energy_kJ_per_mol": 36.2, "changing_bonds_ang": ["Si–O 2.45", "Sn–H 1.97", "F–H 1.19"]}, {"between": ["the reactants' complex", "intermediate 2"], "is_a_saddle": true, "energy_kJ_per_mol": 36.3, "changing_bonds_ang": ["Si–Sn 2.63", "Si–F 2.27", "F–H 1.37", "F–H 1.24", "O–H 1.13", "O–H 1.06"]}]}, "starts_in_the_search": 9092, "series": ["MH₃–M′H₃, in which what changes is the elements M and M′", "SiH₃–SnH₃ with each etchant"], "structures_ang": {"the separate cluster": ["Si -0.126 -1.094 -0.735", "Sn 0.119 1.036 0.696", "H -1.520 -1.230 -1.232", "H 0.788 -1.042 -1.906", "H 0.206 -2.301 0.067", "H -0.261 2.438 -0.220", "H 1.726 1.204 1.277", "H -0.932 0.989 2.053"], "the reactants' complex": ["Si 0.342 -0.341 -2.961", "Sn -0.354 -1.970 -1.083", "F -0.070 -0.011 3.478", "F -1.788 1.289 2.723", "O 1.270 1.851 -0.037", "O 1.909 -0.256 1.712", "O -1.543 1.773 0.114", "H 0.086 -0.965 -4.286", "H 1.789 -0.022 -2.868", "H -0.435 0.921 -2.881", "H 1.002 -2.438 -0.133", "H -1.030 -3.408 -1.738", "H -1.518 -1.283 -0.026", "H -0.931 0.639 3.104", "H 0.287 1.843 -0.024", "H 1.523 1.113 0.561", "H 1.724 -1.065 1.208", "H 1.177 -0.201 2.375", "H -1.774 0.935 -0.316", "H -1.668 1.594 1.078"], "saddle 1": ["Si 0.002 -0.122 1.664", "Sn 1.883 -0.732 3.409", "F 1.797 2.424 -1.002", "F -1.593 0.419 0.163", "O -0.547 -0.189 -3.512", "O -0.454 1.837 -1.649", "O -1.897 -1.522 -1.539", "H -1.119 -0.916 2.211", "H -0.043 1.343 1.858", "H 0.642 -0.625 0.431", "H 1.543 -0.300 5.058", "H 2.282 -2.419 3.530", "H 3.429 0.009 3.127", "H 0.846 2.161 -1.272", "H -1.157 -0.032 -4.249", "H -1.054 -0.754 -2.873", "H -0.441 1.198 -2.405", "H -0.910 1.329 -0.912", "H -1.414 -2.291 -1.200", "H -1.795 -0.819 -0.837"], "intermediate 1": ["Si 0.138 0.917 -1.613", "Sn -2.739 -0.268 -2.023", "F 1.707 1.528 -1.342", "F 2.490 -1.700 0.914", "O 2.648 0.693 1.134", "O 0.281 0.970 2.396", "O -0.239 -1.574 1.481", "H 0.421 -0.522 -1.473", "H -0.570 1.586 -0.508", "H -0.093 1.431 -2.974", "H -4.184 0.643 -2.562", "H -3.063 -1.648 -3.119", "H -3.585 -1.019 -0.635", "H 2.591 -0.676 0.993", "H 2.492 1.074 0.245", "H 1.816 0.905 1.643", "H -0.025 0.074 2.111", "H -0.279 1.592 1.906", "H 0.693 -1.787 1.270", "H -0.500 -2.220 2.155"], "held point 1": ["Si 0.527 1.323 -1.549", "Sn -3.114 -0.486 -2.040", "F 2.021 1.852 -1.102", "F 2.290 -1.769 0.603", "O 2.753 0.477 1.374", "O 0.310 0.903 2.394", "O -0.447 -1.371 1.048", "H 0.635 -0.142 -1.656", "H -0.393 1.760 -0.483", "H 0.234 1.966 -2.845", "H -4.682 -0.666 -2.916", "H -2.842 -2.269 -2.059", "H -3.942 -0.582 -0.441", "H 2.520 -0.820 0.911", "H 2.843 1.062 0.601", "H 1.884 0.738 1.794", "H -0.084 0.112 1.948", "H -0.133 1.665 1.992", "H 0.461 -1.676 0.849", "H -0.842 -2.080 1.577"], "intermediate 2": ["Si -0.364 -0.534 1.827", "Sn 2.054 2.081 2.374", "F -1.386 -1.810 1.265", "F 1.048 -2.002 -1.869", "O 1.189 0.801 -1.657", "O -1.539 0.758 -1.913", "O -1.329 -1.899 -1.479", "H 0.894 -1.097 1.294", "H -1.046 0.550 1.093", "H -0.659 -0.705 3.267", "H 2.254 1.684 0.620", "H 0.795 3.305 1.968", "H 0.708 0.793 2.460", "H 0.031 -1.992 -1.701", "H 1.538 1.104 -0.791", "H 1.311 -0.170 -1.659", "H -0.565 0.891 -1.786", "H -1.949 1.176 -1.141", "H -1.459 -1.998 -0.512", "H -1.526 -0.937 -1.659"], "saddle 2": ["Si -1.526 -0.144 -2.159", "Sn 2.654 -1.072 -1.065", "F -2.278 -1.456 -0.424", "F -0.993 0.806 -3.426", "O -0.697 0.926 2.397", "O -0.688 -1.465 1.304", "O 1.264 2.136 0.956", "H -2.909 -0.423 -2.588", "H -0.575 -1.267 -2.238", "H -1.367 0.788 -1.029", "H 1.688 0.461 -1.020", "H 3.774 -0.427 0.200", "H 1.606 -1.794 0.233", "H 2.082 2.221 1.472", "H -1.526 1.388 2.199", "H -1.511 -1.468 0.412", "H -0.698 -0.551 1.737", "H 0.212 -1.562 0.894", "H 1.486 1.483 0.251", "H 0.003 1.418 1.893"], "intermediate 3": ["Si -1.410 0.658 2.024", "Sn -0.180 -2.489 -0.975", "F -1.873 -0.742 2.940", "F -0.918 2.195 1.036", "O 0.702 1.899 -0.822", "O -0.569 0.642 -2.667", "O 2.400 0.197 0.088", "H -2.349 1.547 2.752", "H -1.814 0.052 0.733", "H 0.008 0.577 2.456", "H 1.064 -2.065 0.276", "H 0.624 -4.066 -1.299", "H -1.246 -3.209 0.277", "H 1.916 -0.659 0.166", "H 0.023 2.052 -0.067", "H 0.207 1.422 -1.586", "H -0.099 0.631 -3.517", "H -0.551 -0.297 -2.353", "H 2.667 0.418 0.995", "H 1.398 1.237 -0.458"], "saddle 3": ["Si 1.882 -1.524 -0.769", "Sn -2.452 -1.577 -0.032", "F 2.205 -3.229 -0.717", "F 1.537 0.335 -0.837", "O -0.916 2.785 0.948", "O -0.957 1.098 -1.119", "O 1.617 1.854 1.391", "H 3.322 -1.167 -0.796", "H 1.158 -1.534 0.526", "H 1.121 -1.622 -2.038", "H -2.349 -1.903 1.694", "H -1.884 -3.134 -0.618", "H -4.180 -1.841 -0.235", "H 2.319 2.518 1.306", "H -1.491 2.488 1.671", "H -1.037 1.756 -0.363", "H -0.002 0.812 -1.093", "H -1.581 0.066 -0.715", "H 1.686 1.300 0.580", "H 0.000 2.518 1.217"], "the products' complex": ["Si 0.523 -1.651 1.852", "Sn 0.664 -0.917 -2.398", "F 1.058 -3.304 1.685", "F -0.040 0.109 2.026", "O 0.992 1.957 0.356", "O -2.511 0.988 1.185", "O -1.363 2.390 -1.015", "H -0.860 -1.991 1.430", "H 1.508 -1.172 0.849", "H 0.866 -1.619 3.297", "H 0.306 -0.746 -4.066", "H 1.171 -2.523 -2.090", "H 1.926 0.166 -1.986", "H -0.482 2.278 -0.580", "H 1.563 1.471 -0.260", "H -2.227 1.499 0.397", "H -1.671 0.626 1.534", "H -0.732 -0.566 -1.478", "H -1.363 1.730 -1.726", "H 0.671 1.273 0.987"]}, "run_times": ["search by a learned potential (OrbMol-v2) plus a model of solvation, 2 runs (12 to 20 atoms): 333 to 1,110 s each on 16 vCPUs (AMD EPYC).", "convergence of saddles, with the descents to their ends, by B3LYP-D4 in C-PCM water, in PySCF, 10 runs (20 atoms): 235 to 1,029 s each on 8 vCPUs (AMD EPYC).", "relaxation of the lowest candidates by B3LYP-D4 in C-PCM water, in PySCF, 6 runs (20 atoms): 131 to 516 s each on 8 vCPUs (AMD EPYC, Intel Xeon).", "vibrations by B3LYP-D4 in C-PCM water, in PySCF, 9 runs (20 atoms): 255 to 421 s each on 16 vCPUs (AMD EPYC, Intel Xeon).", "def2-TZVPD single points in PySCF, in four functionals in SMD water, and in ωB97M-V also in C-PCM and a vacuum, 17 runs (2 to 20 atoms): 11 to 356 s each on 4 vCPUs (AMD EPYC, Intel Xeon).", "search by a learned potential (OrbMol-v2) plus a model of solvation, 4 runs (2 to 8 atoms): 11 to 18 s each on 4 vCPUs (AMD EPYC).", "relaxation of the lowest candidates by B3LYP-D4 in C-PCM water, in PySCF, 5 runs (2 to 12 atoms): 12 to 105 s each on 4 vCPUs (AMD EPYC).", "vibrations by B3LYP-D4 in C-PCM water, in PySCF, 5 runs (2 to 12 atoms): 7 to 189 s each on 4 vCPUs (AMD EPYC)."]}